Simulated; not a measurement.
{"material": "amorphous Zr₀.₇Er₀.₃O₁.₈₅ on 4H-SiC", "family": "amorphous insulators on GaN and silicon carbide", "design": {"channel": "4H-SiC", "host": "Zr", "guest": "Er", "share": 0.3, "nitrogen": 0}, "what": "one periodic stack of amorphous Zr₀.₇Er₀.₃O₁.₈₅ and 4H-SiC(0001), with two interfaces", "formula": "Er10Zr23C120H24O73Si120", "method": "Quenched from the melt with the learned potential PET-MAD, and partly relaxed in r²SCAN (our DFT code) with the channel's inner planes held. The barriers use this stack's line-up, HSE06 edges for the channel, and dielectric-dependent PBE0 edges for the vibrating glass. The channel is two mirrored halves, whose backs are capped with hydrogen and face each other across a gap.", "check_against_measurements": {"summary": "Barriers for holes were compared with 18 photoemission values from three groups, mostly of simple oxides on GaN. A change of insulator within one group's values was 0.63 eV off, against 1.03 eV for predicting no change, but among the metal oxides alone it was hardly better than predicting no change. Barriers for electrons failed the same check (1.6 eV off, no better than no change), and oxynitrides, the interface's own dipole and the other properties are unchecked.", "properties": {"barrier for holes": {"bar": "missed, with an error in a change of 0.63 eV, where 0.5 was allowed and predicting no change gives 1.03", "least_change_taken_as_resolved": "0.65 eV"}}, "failed": {"barrier for electrons": "an error in a change of 1.63 eV, against a bar of 0.50 and 1.60 for predicting no change"}}, "known_limit": "Against 12 measured cases on GaN and SiC, ten of this method's conduction edges were within about 0.8 eV, as often high as low. MgO's was about 3 eV too low, and that of an oxide of Al and Ti 1.5 eV too high. So a change in the barrier for electrons between insulators was no better than predicting none. Where our DFT code holds a lanthanide's 4f shell in the core, it uses pslibrary's PAW files with an added f projector. That projector was set by agreement with VASP, so a repeat in VASP isn't wholly independent.", "caveats": ["The learned potential treated Er as Y. DFT has Er with its 4f shell in the core, so the edges leave out any 4f levels.", "By our own rule, a cell is partly crystallised if its cations' strongest Bragg peak is over half a perfect crystal's. Glassy ones have 0.15 to 0.4 of it, and some lie between.", "The hybrid's gaps of these glasses can miss those of real films by about 2 eV either way. Silica's is 9.9 eV against a measured 8.9 (Afanas'ev and Stesmans, 2000), and MgO's barriers on GaN are 2.3 eV for holes and 0.1 for electrons, against a measured 1.2 and 2.8 (Supardan and colleagues, 2019)."], "quench_ps": 13.8, "partly_crystallised": false, "strongest_bragg_peak_of_the_cations": 0.481, "barriers_ev": {"electrons": 0.326, "holes": 2.312}, "r2scan_gap_at_one_k_point_ev": 2.717, "largest_force_left_ev_angstrom": 0.043, "structure_from_learned_potential": {"lattice_angstrom": [[9.228, 5.328, 0.0], [-9.228, 5.328, 0.0], [0.0, 0.0, 44.372]], "sites_fractional": [["Si", 0.9994, 0.5032, 0.6178], ["Si", 0.1672, 0.8404, 0.6162], ["Si", 0.0015, 0.0041, 0.618], ["Si", 0.1643, 0.3352, 0.62], ["Si", 0.3335, 0.6712, 0.6184], ["Si", 0.3359, 0.1727, 0.6187], ["Si", 0.5035, 0.5059, 0.6194], ["Si", 0.6676, 0.8385, 0.6165], ["Si", 0.5005, 0.0055, 0.6165], ["Si", 0.6668, 0.337, 0.6182], ["Si", 0.8362, 0.6718, 0.6169], ["Si", 0.8317, 0.17, 0.6175], ["C", 0.1672, 0.6703, 0.6036], ["C", 0.3345, 0.0064, 0.6032], ["C", 0.1685, 0.1718, 0.6042], ["C", 0.3336, 0.5025, 0.6055], ["C", 0.4994, 0.8362, 0.6033], ["C", 0.5012, 0.3389, 0.6041], ["C", 0.6671, 0.6705, 0.6035], ["C", 0.8343, 0.0041, 0.6036], ["C", 0.6672, 0.1712, 0.603], ["C", 0.8337, 0.5029, 0.6037], ["C", 0.0005, 0.838, 0.6026], ["C", 0.0005, 0.3364, 0.604], ["Si", 0.1667, 0.667, 0.5611], ["Si", 0.3335, 0.0015, 0.5608], ["Si", 0.1672, 0.1679, 0.5615], ["Si", 0.3332, 0.5, 0.5619], ["Si", 0.4996, 0.8334, 0.5608], ["Si", 0.4999, 0.3344, 0.5614], ["Si", 0.6663, 0.6668, 0.561], ["Si", 0.8337, 0.0007, 0.561], ["Si", 0.6668, 0.1677, 0.5608], ["Si", 0.8333, 0.5002, 0.5611], ["Si", 1.0, 0.8342, 0.5606], ["Si", 0.0004, 0.3338, 0.5613], ["C", 0.1667, 0.5, 0.5468], ["C", 0.3333, 0.8333, 0.5468], ["C", 0.1667, 1.0, 0.5468], ["C", 0.3333, 0.3333, 0.5468], ["C", 0.5, 0.6667, 0.5468], ["C", 0.5, 0.1667, 0.5468], ["C", 0.6667, 0.5, 0.5468], ["C", 0.8333, 0.8333, 0.5468], ["C", 0.6667, 1.0, 0.5468], ["C", 0.8333, 0.3333, 0.5468], ["C", 0.0, 0.6667, 0.5468], ["C", 0.0, 0.1667, 0.5468], ["Si", 0.1667, 0.5, 0.5041], ["Si", 0.3333, 0.8333, 0.5041], ["Si", 0.1667, 1.0, 0.5041], ["Si", 0.3333, 0.3333, 0.5041], ["Si", 0.5, 0.6667, 0.5041], ["Si", 0.5, 0.1667, 0.5041], ["Si", 0.6667, 0.5, 0.5041], ["Si", 0.8333, 0.8333, 0.5041], ["Si", 0.6667, 1.0, 0.5041], ["Si", 0.8333, 0.3333, 0.5041], ["Si", 0.0, 0.6667, 0.5041], ["Si", 0.0, 0.1667, 0.5041], ["C", 0.1667, 0.6667, 0.4899], ["C", 0.3333, 0.0, 0.4899], ["C", 0.1667, 0.1667, 0.4899], ["C", 0.3333, 0.5, 0.4899], ["C", 0.5, 0.8333, 0.4899], ["C", 0.5, 0.3333, 0.4899], ["C", 0.6667, 0.6667, 0.4899], ["C", 0.8333, 0.0, 0.4899], ["C", 0.6667, 0.1667, 0.4899], ["C", 0.8333, 0.5, 0.4899], ["C", 0.0, 0.8333, 0.4899], ["C", 0.0, 0.3333, 0.4899], ["Si", 0.1667, 0.6667, 0.4474], ["Si", 0.3333, 0.0, 0.4474], ["Si", 0.1667, 0.1667, 0.4474], ["Si", 0.3333, 0.5, 0.4474], ["Si", 0.5, 0.8333, 0.4474], ["Si", 0.5, 0.3333, 0.4474], ["Si", 0.6667, 0.6667, 0.4474], ["Si", 0.8333, 0.0, 0.4474], ["Si", 0.6667, 0.1667, 0.4474], ["Si", 0.8333, 0.5, 0.4474], ["Si", 0.0, 0.8333, 0.4474], ["Si", 0.0, 0.3333, 0.4474], ["C", 1.0, 0.5, 0.4333], ["C", 0.1667, 0.8333, 0.4333], ["C", 0.0, 0.0, 0.4333], ["C", 0.1667, 0.3333, 0.4333], ["C", 0.3333, 0.6667, 0.4333], ["C", 0.3333, 0.1667, 0.4333], ["C", 0.5, 0.5, 0.4333], ["C", 0.6667, 0.8333, 0.4333], ["C", 0.5, 1.0, 0.4333], ["C", 0.6667, 0.3333, 0.4333], ["C", 0.8333, 0.6667, 0.4333], ["C", 0.8333, 0.1667, 0.4333], ["Si", 1.0, 0.5, 0.3906], ["Si", 0.1667, 0.8333, 0.3906], ["Si", 0.0, 0.0, 0.3906], ["Si", 0.1667, 0.3333, 0.3906], ["Si", 0.3333, 0.6667, 0.3906], ["Si", 0.3333, 0.1667, 0.3906], ["Si", 0.5, 0.5, 0.3906], ["Si", 0.6667, 0.8333, 0.3906], ["Si", 0.5, 1.0, 0.3906], ["Si", 0.6667, 0.3333, 0.3906], ["Si", 0.8333, 0.6667, 0.3906], ["Si", 0.8333, 0.1667, 0.3906], ["C", 0.1667, 0.6667, 0.3764], ["C", 0.3333, 0.0, 0.3764], ["C", 0.1667, 0.1667, 0.3764], ["C", 0.3333, 0.5, 0.3764], ["C", 0.5, 0.8333, 0.3764], ["C", 0.5, 0.3333, 0.3764], ["C", 0.6667, 0.6667, 0.3764], ["C", 0.8333, 0.0, 0.3764], ["C", 0.6667, 0.1667, 0.3764], ["C", 0.8333, 0.5, 0.3764], ["C", 0.0, 0.8333, 0.3764], ["C", 0.0, 0.3333, 0.3764], ["H", 0.1667, 0.6667, 0.3523], ["H", 0.3333, 0.0, 0.3523], ["H", 0.1667, 0.1667, 0.3523], ["H", 0.3333, 0.5, 0.3523], ["H", 0.5, 0.8333, 0.3523], ["H", 0.5, 0.3333, 0.3523], ["H", 0.6667, 0.6667, 0.3523], ["H", 0.8333, 0.0, 0.3523], ["H", 0.6667, 0.1667, 0.3523], ["H", 0.8333, 0.5, 0.3523], ["H", 0.0, 0.8333, 0.3523], ["H", 0.0, 0.3333, 0.3523], ["Si", 0.003, 0.5013, 0.0002], ["Si", 0.1704, 0.8365, 0.9995], ["Si", 0.998, 0.9986, 0.9992], ["Si", 0.1762, 0.3362, 0.999], ["Si", 0.3368, 0.6689, 0.0001], ["Si", 0.3361, 0.1707, 0.9987], ["Si", 0.5085, 0.5097, 0.999], ["Si", 0.6679, 0.8426, 0.9998], ["Si", 0.4987, 0.9982, 0.9995], ["Si", 0.6653, 0.3314, 0.0005], ["Si", 0.8357, 0.6678, 0.0013], ["Si", 0.8428, 0.1729, 0.999], ["C", 0.1684, 0.6691, 0.0136], ["C", 0.3352, 0.0035, 0.0135], ["C", 0.1673, 0.1656, 0.0131], ["C", 0.3388, 0.5032, 0.0137], ["C", 0.5005, 0.8352, 0.0147], ["C", 0.5013, 0.3371, 0.0135], ["C", 0.6722, 0.675, 0.0139], ["C", 0.8367, 0.0046, 0.014], ["C", 0.6693, 0.1658, 0.013], ["C", 0.8342, 0.4995, 0.0141], ["C", 0.0031, 0.8347, 0.0137], ["C", 0.0077, 0.3375, 0.0136], ["Si", 0.1669, 0.6671, 0.0566], ["Si", 0.3336, 0.0007, 0.0564], ["Si", 0.1666, 0.1664, 0.0562], ["Si", 0.3343, 0.5004, 0.0564], ["Si", 0.5001, 0.8337, 0.0569], ["Si", 0.4998, 0.3339, 0.0564], ["Si", 0.6673, 0.6682, 0.0566], ["Si", 0.834, 0.001, 0.0566], ["Si", 0.667, 0.1661, 0.0562], ["Si", 0.8334, 0.4997, 0.0568], ["Si", 0.0008, 0.8338, 0.0567], ["Si", 0.0015, 0.3339, 0.0565], ["C", 0.1667, 0.5, 0.0708], ["C", 0.3333, 0.8333, 0.0708], ["C", 0.1667, 1.0, 0.0708], ["C", 0.3333, 0.3333, 0.0708], ["C", 0.5, 0.6667, 0.0708], ["C", 0.5, 0.1667, 0.0708], ["C", 0.6667, 0.5, 0.0708], ["C", 0.8333, 0.8333, 0.0708], ["C", 0.6667, 1.0, 0.0708], ["C", 0.8333, 0.3333, 0.0708], ["C", 0.0, 0.6667, 0.0708], ["C", 0.0, 0.1667, 0.0708], ["Si", 0.1667, 0.5, 0.1135], ["Si", 0.3333, 0.8333, 0.1135], ["Si", 0.1667, 1.0, 0.1135], ["Si", 0.3333, 0.3333, 0.1135], ["Si", 0.5, 0.6667, 0.1135], ["Si", 0.5, 0.1667, 0.1135], ["Si", 0.6667, 0.5, 0.1135], ["Si", 0.8333, 0.8333, 0.1135], ["Si", 0.6667, 1.0, 0.1135], ["Si", 0.8333, 0.3333, 0.1135], ["Si", 0.0, 0.6667, 0.1135], ["Si", 0.0, 0.1667, 0.1135], ["C", 0.1667, 0.6667, 0.1277], ["C", 0.3333, 0.0, 0.1277], ["C", 0.1667, 0.1667, 0.1277], ["C", 0.3333, 0.5, 0.1277], ["C", 0.5, 0.8333, 0.1277], ["C", 0.5, 0.3333, 0.1277], ["C", 0.6667, 0.6667, 0.1277], ["C", 0.8333, 0.0, 0.1277], ["C", 0.6667, 0.1667, 0.1277], ["C", 0.8333, 0.5, 0.1277], ["C", 0.0, 0.8333, 0.1277], ["C", 0.0, 0.3333, 0.1277], ["Si", 0.1667, 0.6667, 0.1702], ["Si", 0.3333, 0.0, 0.1702], ["Si", 0.1667, 0.1667, 0.1702], ["Si", 0.3333, 0.5, 0.1702], ["Si", 0.5, 0.8333, 0.1702], ["Si", 0.5, 0.3333, 0.1702], ["Si", 0.6667, 0.6667, 0.1702], ["Si", 0.8333, 0.0, 0.1702], ["Si", 0.6667, 0.1667, 0.1702], ["Si", 0.8333, 0.5, 0.1702], ["Si", 0.0, 0.8333, 0.1702], ["Si", 0.0, 0.3333, 0.1702], ["C", 1.0, 0.5, 0.1843], ["C", 0.1667, 0.8333, 0.1843], ["C", 0.0, 0.0, 0.1843], ["C", 0.1667, 0.3333, 0.1843], ["C", 0.3333, 0.6667, 0.1843], ["C", 0.3333, 0.1667, 0.1843], ["C", 0.5, 0.5, 0.1843], ["C", 0.6667, 0.8333, 0.1843], ["C", 0.5, 1.0, 0.1843], ["C", 0.6667, 0.3333, 0.1843], ["C", 0.8333, 0.6667, 0.1843], ["C", 0.8333, 0.1667, 0.1843], ["Si", 1.0, 0.5, 0.227], ["Si", 0.1667, 0.8333, 0.227], ["Si", 0.0, 0.0, 0.227], ["Si", 0.1667, 0.3333, 0.227], ["Si", 0.3333, 0.6667, 0.227], ["Si", 0.3333, 0.1667, 0.227], ["Si", 0.5, 0.5, 0.227], ["Si", 0.6667, 0.8333, 0.227], ["Si", 0.5, 1.0, 0.227], ["Si", 0.6667, 0.3333, 0.227], ["Si", 0.8333, 0.6667, 0.227], ["Si", 0.8333, 0.1667, 0.227], ["C", 0.1667, 0.6667, 0.2412], ["C", 0.3333, 0.0, 0.2412], ["C", 0.1667, 0.1667, 0.2412], ["C", 0.3333, 0.5, 0.2412], ["C", 0.5, 0.8333, 0.2412], ["C", 0.5, 0.3333, 0.2412], ["C", 0.6667, 0.6667, 0.2412], ["C", 0.8333, 0.0, 0.2412], ["C", 0.6667, 0.1667, 0.2412], ["C", 0.8333, 0.5, 0.2412], ["C", 0.0, 0.8333, 0.2412], ["C", 0.0, 0.3333, 0.2412], ["H", 0.1667, 0.6667, 0.2653], ["H", 0.3333, 0.0, 0.2653], ["H", 0.1667, 0.1667, 0.2653], ["H", 0.3333, 0.5, 0.2653], ["H", 0.5, 0.8333, 0.2653], ["H", 0.5, 0.3333, 0.2653], ["H", 0.6667, 0.6667, 0.2653], ["H", 0.8333, 0.0, 0.2653], ["H", 0.6667, 0.1667, 0.2653], ["H", 0.8333, 0.5, 0.2653], ["H", 0.0, 0.8333, 0.2653], ["H", 0.0, 0.3333, 0.2653], ["O", 0.0687, 0.7015, 0.7189], ["O", 0.1791, 0.8445, 0.9615], ["O", 0.6632, 0.3302, 0.9633], ["O", 0.9, 0.8378, 0.8424], ["Er", 0.2971, 0.9613, 0.7386], ["Er", 0.7933, 0.8076, 0.9341], ["O", 0.671, 0.8654, 0.9631], ["Er", 0.8091, 0.6583, 0.749], ["O", 0.6354, 0.4064, 0.9065], ["O", 0.6836, 0.8543, 0.7605], ["O", 0.8842, 0.6187, 0.9003], ["Zr", 0.5627, 0.9174, 0.685], ["O", 0.8466, 0.3328, 0.9114], ["O", 0.153, 0.0175, 0.7182], ["O", 0.1997, 0.8655, 0.9002], ["O", 0.8278, 0.1746, 0.6543], ["O", 0.8746, 0.2996, 0.8303], ["O", 0.1958, 0.968, 0.8486], ["O", 0.8368, 0.6818, 0.6534], ["O", 0.6581, 0.3365, 0.6549], ["Zr", 0.0237, 0.2587, 0.8048], ["Zr", 0.6818, 0.1822, 0.7458], ["O", 0.7603, 0.4913, 0.8343], ["O", 0.9086, 0.857, 0.7786], ["O", 0.8702, 0.3494, 0.725], ["O", 0.0142, 0.547, 0.8604], ["Zr", 0.0985, 0.5537, 0.7453], ["O", 0.3365, 0.679, 0.9636], ["O", 0.1843, 0.4046, 0.8384], ["O", 0.0594, 0.1254, 0.8357], ["Er", 0.1604, 0.0114, 0.9309], ["O", 0.6657, 0.8419, 0.6541], ["O", 0.5261, 0.1931, 0.7198], ["Er", 0.6743, 0.0672, 0.9314], ["O", 0.8371, 0.661, 0.9636], ["O", 0.1656, 0.8425, 0.6528], ["O", 0.8472, 0.8394, 0.716], ["O", 0.9187, 0.5579, 0.7693], ["O", 0.9935, 0.4957, 0.9626], ["Zr", 0.8216, 0.4882, 0.9388], ["Zr", 0.2168, 0.5649, 0.8684], ["Zr", 0.7169, 0.7117, 0.6834], ["O", 0.0077, 0.1752, 0.711], ["O", 0.3311, 0.6763, 0.656], ["Zr", 0.942, 0.5169, 0.8117], ["O", 0.3348, 0.1752, 0.9613], ["O", 0.5272, 0.5277, 0.9625], ["O", 0.3084, 0.7572, 0.8517], ["O", 0.3653, 0.8367, 0.7067], ["O", 0.8251, 0.1414, 0.7777], ["O", 0.9834, 0.9769, 0.9619], ["Zr", 0.8897, 0.0106, 0.7461], ["O", 0.4636, 0.7651, 0.7992], ["O", 0.3218, 0.1684, 0.8961], ["Zr", 0.6768, 0.1221, 0.8199], ["O", 0.5442, 0.7304, 0.7058], ["O", 0.0107, 0.0107, 0.6544], ["Zr", 0.1579, 0.6953, 0.6802], ["O", 0.4595, 0.0194, 0.8273], ["Zr", 0.7724, 0.3989, 0.875], ["Zr", 0.9499, 0.3037, 0.6879], ["O", 0.486, 0.9832, 0.9624], ["Er", 0.3435, 0.5203, 0.6938], ["Zr", 0.8949, 0.0042, 0.8708], ["Er", 0.0579, 0.3574, 0.9301], ["Zr", 0.2389, 0.2701, 0.8642], ["O", 0.3899, 0.2798, 0.8374], ["O", 0.3163, 0.4425, 0.8927], ["Zr", 0.5274, 0.3326, 0.6882], ["O", 0.8602, 0.1841, 0.962], ["O", 0.6233, 0.1967, 0.8624], ["Er", 0.5625, 0.379, 0.8069], ["O", 0.25, 0.9855, 0.7866], ["O", 0.1289, 0.4991, 0.7017], ["O", 0.2484, 0.7515, 0.7652], ["O", 0.7153, 0.0504, 0.7149], ["O", 0.3415, 0.1824, 0.656], ["O", 0.0745, 0.4525, 0.7875], ["O", 0.5161, 0.5174, 0.6572], ["Zr", 0.1571, 0.138, 0.6862], ["O", 0.0737, 0.7359, 0.8186], ["Zr", 0.3894, 0.0393, 0.8716], ["Zr", 0.0292, 0.7689, 0.8686], ["O", 0.6647, 0.531, 0.7091], ["Zr", 0.4633, 0.7713, 0.7527], ["Zr", 0.3091, 0.8003, 0.933], ["O", 0.6609, 0.2629, 0.7876], ["Zr", 0.3059, 0.8339, 0.8084], ["O", 0.3431, 0.3228, 0.7035], ["O", 0.0035, 0.5063, 0.655], ["O", 0.5077, 0.9882, 0.7606], ["O", 0.0666, 0.1313, 0.7773], ["O", 0.7434, 0.9435, 0.9029], ["O", 0.6365, 0.5796, 0.7845], ["Er", 0.4333, 0.3672, 0.9289], ["O", 0.1927, 0.3368, 0.9622], ["O", 0.1544, 0.3311, 0.6576], ["O", 0.5058, 0.0069, 0.653], ["O", 0.9708, 0.8996, 0.8986], ["Er", 0.6902, 0.7873, 0.8062], ["O", 0.4664, 0.956, 0.9041], ["O", 0.1905, 0.5987, 0.9117], ["Zr", 0.079, 0.9698, 0.8077], ["O", 0.3092, 0.5667, 0.7428], ["O", 0.7488, 0.9894, 0.8355], ["O", 0.0417, 0.1904, 0.8932]]}, "structure_after_r2scan": {"lattice_angstrom": [[9.228, 5.328, 0.0], [-9.228, 5.328, 0.0], [0.0, 0.0, 44.372]], "sites_fractional": [["Si", 0.9974, 0.4991, 0.6177], ["Si", 0.1659, 0.8362, 0.6166], ["Si", 0.0003, 0.0001, 0.618], ["Si", 0.1624, 0.3308, 0.62], ["Si", 0.3325, 0.6674, 0.6185], ["Si", 0.3342, 0.1685, 0.6185], ["Si", 0.5016, 0.5016, 0.6194], ["Si", 0.6668, 0.8346, 0.6168], ["Si", 0.4993, 0.0015, 0.617], ["Si", 0.6651, 0.3334, 0.6182], ["Si", 0.8348, 0.6681, 0.617], ["Si", 0.83, 0.1662, 0.6175], ["C", 0.166, 0.6669, 0.6039], ["C", 0.3334, 0.0024, 0.6035], ["C", 0.1671, 0.1682, 0.6043], ["C", 0.332, 0.499, 0.6058], ["C", 0.4988, 0.833, 0.6037], ["C", 0.4996, 0.3353, 0.6042], ["C", 0.666, 0.667, 0.6037], ["C", 0.8332, 0.0008, 0.6038], ["C", 0.6655, 0.1677, 0.6033], ["C", 0.8322, 0.4997, 0.6038], ["C", 0.9996, 0.8345, 0.6029], ["C", 0.999, 0.3329, 0.6042], ["Si", 0.1666, 0.6664, 0.5611], ["Si", 0.3334, 0.0008, 0.5609], ["Si", 0.1669, 0.1673, 0.5614], ["Si", 0.3329, 0.4993, 0.5618], ["Si", 0.4995, 0.8329, 0.5609], ["Si", 0.4997, 0.3338, 0.5614], ["Si", 0.6662, 0.6663, 0.561], ["Si", 0.8334, 0.0001, 0.561], ["Si", 0.6665, 0.167, 0.5609], ["Si", 0.833, 0.4996, 0.5611], ["Si", 0.9999, 0.8336, 0.5607], ["Si", 0.0, 0.3331, 0.5613], ["C", 0.1667, 0.5, 0.5468], ["C", 0.3333, 0.8333, 0.5468], ["C", 0.1667, 1.0, 0.5468], ["C", 0.3333, 0.3333, 0.5468], ["C", 0.5, 0.6667, 0.5468], ["C", 0.5, 0.1667, 0.5468], ["C", 0.6667, 0.5, 0.5468], ["C", 0.8333, 0.8333, 0.5468], ["C", 0.6667, 1.0, 0.5468], ["C", 0.8333, 0.3333, 0.5468], ["C", 0.0, 0.6667, 0.5468], ["C", 0.0, 0.1667, 0.5468], ["Si", 0.1667, 0.5, 0.5041], ["Si", 0.3333, 0.8333, 0.5041], ["Si", 0.1667, 1.0, 0.5041], ["Si", 0.3333, 0.3333, 0.5041], ["Si", 0.5, 0.6667, 0.5041], ["Si", 0.5, 0.1667, 0.5041], ["Si", 0.6667, 0.5, 0.5041], ["Si", 0.8333, 0.8333, 0.5041], ["Si", 0.6667, 1.0, 0.5041], ["Si", 0.8333, 0.3333, 0.5041], ["Si", 0.0, 0.6667, 0.5041], ["Si", 0.0, 0.1667, 0.5041], ["C", 0.1667, 0.6667, 0.4899], ["C", 0.3333, 0.0, 0.4899], ["C", 0.1667, 0.1667, 0.4899], ["C", 0.3333, 0.5, 0.4899], ["C", 0.5, 0.8333, 0.4899], ["C", 0.5, 0.3333, 0.4899], ["C", 0.6667, 0.6667, 0.4899], ["C", 0.8333, 0.0, 0.4899], ["C", 0.6667, 0.1667, 0.4899], ["C", 0.8333, 0.5, 0.4899], ["C", 0.0, 0.8333, 0.4899], ["C", 0.0, 0.3333, 0.4899], ["Si", 0.1667, 0.6667, 0.4474], ["Si", 0.3333, 0.0, 0.4474], ["Si", 0.1667, 0.1667, 0.4474], ["Si", 0.3333, 0.5, 0.4474], ["Si", 0.5, 0.8333, 0.4474], ["Si", 0.5, 0.3333, 0.4474], ["Si", 0.6667, 0.6667, 0.4474], ["Si", 0.8333, 0.0, 0.4474], ["Si", 0.6667, 0.1667, 0.4474], ["Si", 0.8333, 0.5, 0.4474], ["Si", 0.0, 0.8333, 0.4474], ["Si", 0.0, 0.3333, 0.4474], ["C", 1.0, 0.5, 0.4333], ["C", 0.1667, 0.8333, 0.4333], ["C", 0.0, 0.0, 0.4333], ["C", 0.1667, 0.3333, 0.4333], ["C", 0.3333, 0.6667, 0.4333], ["C", 0.3333, 0.1667, 0.4333], ["C", 0.5, 0.5, 0.4333], ["C", 0.6667, 0.8333, 0.4333], ["C", 0.5, 1.0, 0.4333], ["C", 0.6667, 0.3333, 0.4333], ["C", 0.8333, 0.6667, 0.4333], ["C", 0.8333, 0.1667, 0.4333], ["Si", 1.0, 0.5, 0.3906], ["Si", 0.1667, 0.8333, 0.3906], ["Si", 0.0, 0.0, 0.3906], ["Si", 0.1667, 0.3333, 0.3906], ["Si", 0.3333, 0.6667, 0.3906], ["Si", 0.3333, 0.1667, 0.3906], ["Si", 0.5, 0.5, 0.3906], ["Si", 0.6667, 0.8333, 0.3906], ["Si", 0.5, 1.0, 0.3906], ["Si", 0.6667, 0.3333, 0.3906], ["Si", 0.8333, 0.6667, 0.3906], ["Si", 0.8333, 0.1667, 0.3906], ["C", 0.1667, 0.6667, 0.3764], ["C", 0.3333, 0.0, 0.3764], ["C", 0.1667, 0.1667, 0.3764], ["C", 0.3333, 0.5, 0.3764], ["C", 0.5, 0.8333, 0.3764], ["C", 0.5, 0.3333, 0.3764], ["C", 0.6667, 0.6667, 0.3764], ["C", 0.8333, 0.0, 0.3764], ["C", 0.6667, 0.1667, 0.3764], ["C", 0.8333, 0.5, 0.3764], ["C", 0.0, 0.8333, 0.3764], ["C", 0.0, 0.3333, 0.3764], ["H", 0.1667, 0.6667, 0.3523], ["H", 0.3333, 0.0, 0.3523], ["H", 0.1667, 0.1667, 0.3523], ["H", 0.3333, 0.5, 0.3523], ["H", 0.5, 0.8333, 0.3523], ["H", 0.5, 0.3333, 0.3523], ["H", 0.6667, 0.6667, 0.3523], ["H", 0.8333, 0.0, 0.3523], ["H", 0.6667, 0.1667, 0.3523], ["H", 0.8333, 0.5, 0.3523], ["H", 0.0, 0.8333, 0.3523], ["H", 0.0, 0.3333, 0.3523], ["Si", 0.9992, 0.4965, 0.0], ["Si", 0.168, 0.8323, 0.9997], ["Si", 0.9957, 0.9948, 0.9993], ["Si", 0.1719, 0.3324, 0.999], ["Si", 0.3341, 0.6647, 0.0005], ["Si", 0.3319, 0.1662, 0.9986], ["Si", 0.5044, 0.5041, 0.9986], ["Si", 0.665, 0.8385, 0.0001], ["Si", 0.496, 0.9945, 0.9994], ["Si", 0.6616, 0.3272, 0.0007], ["Si", 0.8331, 0.6634, 0.0009], ["Si", 0.8388, 0.168, 0.9992], ["C", 0.1655, 0.6649, 0.0135], ["C", 0.3328, 0.0002, 0.0134], ["C", 0.1644, 0.1625, 0.0132], ["C", 0.336, 0.4993, 0.0137], ["C", 0.4981, 0.8317, 0.0148], ["C", 0.4979, 0.3328, 0.0135], ["C", 0.6691, 0.6705, 0.0134], ["C", 0.8344, 0.0007, 0.0141], ["C", 0.6666, 0.1625, 0.0131], ["C", 0.8315, 0.4959, 0.0141], ["C", 0.0007, 0.8308, 0.0136], ["C", 0.004, 0.3336, 0.0137], ["Si", 0.1662, 0.6663, 0.0565], ["Si", 0.3332, 0.0002, 0.0563], ["Si", 0.166, 0.1657, 0.0562], ["Si", 0.3339, 0.4997, 0.0564], ["Si", 0.4998, 0.8331, 0.0569], ["Si", 0.499, 0.3331, 0.0563], ["Si", 0.6668, 0.6674, 0.0564], ["Si", 0.8337, 0.0004, 0.0566], ["Si", 0.6665, 0.1654, 0.0563], ["Si", 0.833, 0.4991, 0.0568], ["Si", 0.0003, 0.8331, 0.0566], ["Si", 0.0009, 0.3333, 0.0564], ["C", 0.1667, 0.5, 0.0708], ["C", 0.3333, 0.8333, 0.0708], ["C", 0.1667, 1.0, 0.0708], ["C", 0.3333, 0.3333, 0.0708], ["C", 0.5, 0.6667, 0.0708], ["C", 0.5, 0.1667, 0.0708], ["C", 0.6667, 0.5, 0.0708], ["C", 0.8333, 0.8333, 0.0708], ["C", 0.6667, 1.0, 0.0708], ["C", 0.8333, 0.3333, 0.0708], ["C", 0.0, 0.6667, 0.0708], ["C", 0.0, 0.1667, 0.0708], ["Si", 0.1667, 0.5, 0.1135], ["Si", 0.3333, 0.8333, 0.1135], ["Si", 0.1667, 1.0, 0.1135], ["Si", 0.3333, 0.3333, 0.1135], ["Si", 0.5, 0.6667, 0.1135], ["Si", 0.5, 0.1667, 0.1135], ["Si", 0.6667, 0.5, 0.1135], ["Si", 0.8333, 0.8333, 0.1135], ["Si", 0.6667, 1.0, 0.1135], ["Si", 0.8333, 0.3333, 0.1135], ["Si", 0.0, 0.6667, 0.1135], ["Si", 0.0, 0.1667, 0.1135], ["C", 0.1667, 0.6667, 0.1277], ["C", 0.3333, 0.0, 0.1277], ["C", 0.1667, 0.1667, 0.1277], ["C", 0.3333, 0.5, 0.1277], ["C", 0.5, 0.8333, 0.1277], ["C", 0.5, 0.3333, 0.1277], ["C", 0.6667, 0.6667, 0.1277], ["C", 0.8333, 0.0, 0.1277], ["C", 0.6667, 0.1667, 0.1277], ["C", 0.8333, 0.5, 0.1277], ["C", 0.0, 0.8333, 0.1277], ["C", 0.0, 0.3333, 0.1277], ["Si", 0.1667, 0.6667, 0.1702], ["Si", 0.3333, 0.0, 0.1702], ["Si", 0.1667, 0.1667, 0.1702], ["Si", 0.3333, 0.5, 0.1702], ["Si", 0.5, 0.8333, 0.1702], ["Si", 0.5, 0.3333, 0.1702], ["Si", 0.6667, 0.6667, 0.1702], ["Si", 0.8333, 0.0, 0.1702], ["Si", 0.6667, 0.1667, 0.1702], ["Si", 0.8333, 0.5, 0.1702], ["Si", 0.0, 0.8333, 0.1702], ["Si", 0.0, 0.3333, 0.1702], ["C", 1.0, 0.5, 0.1843], ["C", 0.1667, 0.8333, 0.1843], ["C", 0.0, 0.0, 0.1843], ["C", 0.1667, 0.3333, 0.1843], ["C", 0.3333, 0.6667, 0.1843], ["C", 0.3333, 0.1667, 0.1843], ["C", 0.5, 0.5, 0.1843], ["C", 0.6667, 0.8333, 0.1843], ["C", 0.5, 1.0, 0.1843], ["C", 0.6667, 0.3333, 0.1843], ["C", 0.8333, 0.6667, 0.1843], ["C", 0.8333, 0.1667, 0.1843], ["Si", 1.0, 0.5, 0.227], ["Si", 0.1667, 0.8333, 0.227], ["Si", 0.0, 0.0, 0.227], ["Si", 0.1667, 0.3333, 0.227], ["Si", 0.3333, 0.6667, 0.227], ["Si", 0.3333, 0.1667, 0.227], ["Si", 0.5, 0.5, 0.227], ["Si", 0.6667, 0.8333, 0.227], ["Si", 0.5, 1.0, 0.227], ["Si", 0.6667, 0.3333, 0.227], ["Si", 0.8333, 0.6667, 0.227], ["Si", 0.8333, 0.1667, 0.227], ["C", 0.1667, 0.6667, 0.2412], ["C", 0.3333, 0.0, 0.2412], ["C", 0.1667, 0.1667, 0.2412], ["C", 0.3333, 0.5, 0.2412], ["C", 0.5, 0.8333, 0.2412], ["C", 0.5, 0.3333, 0.2412], ["C", 0.6667, 0.6667, 0.2412], ["C", 0.8333, 0.0, 0.2412], ["C", 0.6667, 0.1667, 0.2412], ["C", 0.8333, 0.5, 0.2412], ["C", 0.0, 0.8333, 0.2412], ["C", 0.0, 0.3333, 0.2412], ["H", 0.1667, 0.6667, 0.2653], ["H", 0.3333, 0.0, 0.2653], ["H", 0.1667, 0.1667, 0.2653], ["H", 0.3333, 0.5, 0.2653], ["H", 0.5, 0.8333, 0.2653], ["H", 0.5, 0.3333, 0.2653], ["H", 0.6667, 0.6667, 0.2653], ["H", 0.8333, 0.0, 0.2653], ["H", 0.6667, 0.1667, 0.2653], ["H", 0.8333, 0.5, 0.2653], ["H", 0.0, 0.8333, 0.2653], ["H", 0.0, 0.3333, 0.2653], ["O", 0.0734, 0.6941, 0.7196], ["O", 0.1757, 0.837, 0.9616], ["O", 0.6552, 0.3227, 0.9637], ["O", 0.8876, 0.8166, 0.8437], ["Er", 0.2751, 0.9264, 0.7394], ["Er", 0.7919, 0.8036, 0.9356], ["O", 0.6682, 0.8611, 0.9633], ["Er", 0.7856, 0.6392, 0.7507], ["O", 0.624, 0.3919, 0.9067], ["O", 0.6681, 0.825, 0.7607], ["O", 0.8741, 0.5995, 0.8999], ["Zr", 0.5531, 0.8998, 0.6846], ["O", 0.8312, 0.3121, 0.9121], ["O", 0.1554, 0.0053, 0.7175], ["O", 0.1895, 0.848, 0.9008], ["O", 0.8248, 0.167, 0.6545], ["O", 0.8604, 0.2752, 0.8303], ["O", 0.1846, 0.9489, 0.8489], ["O", 0.8343, 0.6737, 0.6537], ["O", 0.6562, 0.3312, 0.6549], ["Zr", 0.0098, 0.2369, 0.8054], ["Zr", 0.6689, 0.1608, 0.7459], ["O", 0.7405, 0.4613, 0.8339], ["O", 0.8902, 0.835, 0.78], ["O", 0.8694, 0.3286, 0.7263], ["O", 0.9966, 0.5222, 0.8603], ["Zr", 0.0839, 0.5323, 0.745], ["O", 0.3335, 0.6713, 0.9639], ["O", 0.1684, 0.3809, 0.8388], ["O", 0.0473, 0.1036, 0.8362], ["Er", 0.1545, 0.9969, 0.9311], ["O", 0.6634, 0.832, 0.6545], ["O", 0.5283, 0.1841, 0.719], ["Er", 0.6666, 0.0516, 0.932], ["O", 0.8331, 0.6539, 0.9632], ["O", 0.1648, 0.8353, 0.6535], ["O", 0.8391, 0.8201, 0.7174], ["O", 0.9036, 0.5433, 0.769], ["O", 0.9862, 0.4858, 0.9624], ["Zr", 0.8127, 0.4763, 0.9387], ["Zr", 0.198, 0.5401, 0.8688], ["Zr", 0.7111, 0.6967, 0.6836], ["O", 0.9975, 0.1545, 0.7108], ["O", 0.331, 0.671, 0.6564], ["Zr", 0.9246, 0.4944, 0.8113], ["O", 0.3246, 0.1665, 0.9611], ["O", 0.5195, 0.5148, 0.962], ["O", 0.2886, 0.733, 0.8522], ["O", 0.3605, 0.8198, 0.7079], ["O", 0.8077, 0.1128, 0.7785], ["O", 0.9804, 0.9701, 0.9619], ["Zr", 0.875, 0.9906, 0.7462], ["O", 0.4549, 0.7495, 0.7997], ["O", 0.3125, 0.1497, 0.8968], ["Zr", 0.663, 0.0985, 0.82], ["O", 0.5356, 0.712, 0.7056], ["O", 0.0079, 0.0032, 0.6545], ["Zr", 0.1539, 0.6837, 0.6797], ["O", 0.4462, 0.9968, 0.828], ["Zr", 0.7565, 0.3775, 0.8754], ["Zr", 0.9501, 0.2916, 0.6876], ["O", 0.4838, 0.9783, 0.9624], ["Er", 0.3375, 0.5073, 0.6931], ["Zr", 0.8846, 0.9854, 0.8714], ["Er", 0.0408, 0.3371, 0.9308], ["Zr", 0.2298, 0.2507, 0.8646], ["O", 0.3806, 0.2648, 0.8373], ["O", 0.3116, 0.424, 0.8923], ["Zr", 0.5215, 0.3195, 0.6878], ["O", 0.8524, 0.1749, 0.9622], ["O", 0.6093, 0.1732, 0.8634], ["Er", 0.5485, 0.3568, 0.8062], ["O", 0.2317, 0.9588, 0.7866], ["O", 0.1247, 0.4871, 0.7016], ["O", 0.2353, 0.7262, 0.7663], ["O", 0.701, 0.0233, 0.7167], ["O", 0.3388, 0.1755, 0.6559], ["O", 0.0559, 0.4291, 0.7873], ["O", 0.5114, 0.5092, 0.6574], ["Zr", 0.1543, 0.1259, 0.6863], ["O", 0.0572, 0.7132, 0.8193], ["Zr", 0.3781, 0.0169, 0.8721], ["Zr", 0.0186, 0.75, 0.8688], ["O", 0.6583, 0.5168, 0.7096], ["Zr", 0.4521, 0.7529, 0.7519], ["Zr", 0.2994, 0.7829, 0.933], ["O", 0.6494, 0.2426, 0.7878], ["Zr", 0.2936, 0.8119, 0.8087], ["O", 0.3382, 0.3133, 0.7037], ["O", 0.0008, 0.4995, 0.655], ["O", 0.4904, 0.9686, 0.7612], ["O", 0.052, 0.1094, 0.7777], ["O", 0.7364, 0.9301, 0.904], ["O", 0.6221, 0.5598, 0.7862], ["Er", 0.424, 0.3542, 0.9287], ["O", 0.1831, 0.3316, 0.9623], ["O", 0.1517, 0.324, 0.6579], ["O", 0.5031, 0.9988, 0.6537], ["O", 0.9632, 0.884, 0.8998], ["Er", 0.6737, 0.7676, 0.8064], ["O", 0.458, 0.9355, 0.9046], ["O", 0.1775, 0.5757, 0.9123], ["Zr", 0.0636, 0.9462, 0.8082], ["O", 0.2996, 0.5489, 0.7425], ["O", 0.7349, 0.9664, 0.8362], ["O", 0.032, 0.1753, 0.894]]}, "definitions": "The barrier for holes is the channel's valence edge less the insulator's, and that for electrons is the insulator's conduction edge less the channel's. By our own rule, the glass's valence edge passes over one filled level for every 20 anions, which in oxides usually puts it 0.2 to 0.7 eV under the highest, and with nitrogen can put it further. Its conduction edge passes over up to as many empty levels that are spread over fewer than ten atoms.", "run_times": ["r²SCAN and HSE06 on the channel's crystal in our DFT code (8 atoms): 8 s on 16 vCPUs (Intel Xeon).", "melt, quench and vibrations of the glass with PET-MAD, 6 runs (97 atoms): 1,962 to 2,021 s each on 4 vCPUs (AMD EPYC).", "r²SCAN relaxation of the glass in our DFT code, 6 runs (97 atoms): 93 to 653 s each on 16 vCPUs (AMD EPYC, Intel Xeon).", "levels of the glass in our DFT code, once with HSE06 and twice with dielectric-dependent PBE0, 6 runs (97 atoms): 244 to 417 s each on 16 vCPUs (AMD EPYC, Intel Xeon).", "melt and quench of the insulator on the channel with PET-MAD, 10 runs (274 atoms): 633 to 9,001 s each on 16 vCPUs (AMD EPYC, Intel Xeon).", "r²SCAN relaxation of the stack in our DFT code, 10 runs (370 atoms): 206 to 594 s each on 16 vCPUs (AMD EPYC, Intel Xeon)."]}